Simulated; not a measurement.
{"formula": "RbK2PdF6", "space_group": "P2_1/c", "property": "relaxed structure and formation energy", "method": {"name": "r²SCAN", "program": "dft", "known_error": "On oxides and halides in our tests, it missed measured formation enthalpies by 0.07 eV per atom and volumes by 1% on average. Its competing phases and elements may have used any of our builds. Put on one zero, their energies agreed within 0.13 meV per atom in nine of ten, but about one magnetic run in fifty ended in another state."}, "notes": ["DFT took every step of the relaxation. No distortion of lower symmetry was looked for, except any that an order of spins or orbitals brings, so the crystal may be unstable against one.", "The hull is built from a list of measured and predicted phases of these elements, in the same method. Most of those were relaxed by a learned potential and then loosely by DFT, which in a few left the potential's cell as it was.", "In our tests the cohesive energies of 22 transition metals missed by 0.4 eV per atom on average, and a compound carries its elements' errors in proportion.", "A label such as F1 counts that element's sites, in the structure's order.", "The formation energy is relative to bcc Rb, bcc K, fcc Pd (ferromagnetic in r²SCAN, unlike the real metal; the moments lower that metal by about 10 meV per Pd atom) and F₂ molecules.", "r²SCAN can choose the wrong magnetic order, or give one to a crystal that really has none."], "caution": "Some of these results are doubtful; see the notes after them.", "values": {"formation_energy_eV_per_atom": -2.443, "energy_above_hull_meV_per_atom": 31, "cohesive_energy_eV_per_atom": 3.63, "band_gap_eV": 1.05, "gap_is_direct": false, "least_direct_gap_eV": 1.08, "density_g_per_cm3": 3.52, "volume_Å3_per_atom": 18.1, "magnetic_order": "ferromagnetic", "kind_of_order_is_decided_in_this_method": false, "net_moment_μB_per_formula_unit": 1.0, "dimensions_of_bonding": 3, "is_polar": false, "nearest_neighbours_Å": {"Pd–F": 1.96, "K–F": 2.6, "Rb–F": 2.69}, "neighbours": {"Rb": "6 F (2 at 2.69, 2 at 2.72 and 2 at 2.77 Å) [RbF₆ octahedron, angles 82 to 98°]", "K": "7 F (6 at 2.60 to 2.84 and 1 at 3.23 Å) [1 more F at 3.62 Å]", "Pd": "6 F (2 at 1.96, 2 at 1.98 and 2 at 2.19 Å)", "F1": "1 Pd at 2.19 Å, 2 K at 2.60 and 2.62 Å and 1 Rb at 2.72 Å", "F2": "1 Pd at 1.96 Å, 2 K at 2.67 and 2.80 Å and 1 Rb at 2.69 Å", "F3": "1 Pd at 1.98 Å, 3 K (1 at 2.66, 1 at 2.84 and 1 at 3.23 Å) and 1 Rb at 2.77 Å"}, "shortest_distances_of_other_pairs_Å": {"K–Pd": 3.57, "Rb–K": 3.68}, "lowest_mixture_of_other_formulas": [{"formula": "Rb2PdF6", "space_group": "Fm-3m", "share_of_atoms": 0.45, "formation_energy_eV_per_atom": -2.34, "structure_is_from": "the Materials Project"}, {"formula": "K2PdF4", "space_group": "C2/m", "share_of_atoms": 0.35, "formation_energy_eV_per_atom": -2.387, "structure_is_from": "the Materials Project"}, {"formula": "KF", "space_group": "Fm-3m", "share_of_atoms": 0.2, "formation_energy_eV_per_atom": -2.929, "structure_is_from": "the Materials Project"}], "energy_above_that_mixture_meV_per_atom": 31}, "structure": {"cell": {"a": 6.254, "b": 6.344, "c": 10.679, "beta": 121.3}, "sites": [["Rb", "2a", 0, 0, 0], ["K", "4e", 0.2754, 0.0572, 0.7588], ["Pd", "2d", 0.5, 0, 0.5], ["F", "4e", 0.1591, 0.0558, 0.2879], ["F", "4e", 0.321, 0.6766, 0.0664], ["F", "4e", 0.4142, 0.246, 0.073]], "relaxed_in": "r²SCAN", "before_relaxation": {"source": "a calculated one from the Alexandria database", "space_group": "P2_1/c", "cell": {"a": 6.321, "b": 6.49, "c": 10.953, "beta": 122.07}, "sites": [["Rb", "2a", 0, 0, 0], ["K", "4e", 0.2697, 0.0539, 0.7547], ["Pd", "2d", 0.5, 0, 0.5], ["F", "4e", 0.159, 0.0623, 0.2846], ["F", "4e", 0.3115, 0.6736, 0.061], ["F", "4e", 0.4166, 0.2477, 0.0735]]}}, "notes_on_the_results": {"notes": ["Another state ties with parallel spins, which are shown by convention.", "The lowest orders that were compared lie within 1 meV per magnetic atom of each other, so in this method the crystal would order only below about 10 K, if at all, unless other pairs of spins couple more strongly.", "Started from a learned potential's guess instead, DFT relaxes the crystal into another form, which isn't clearly lower.", "Another structure of this formula, one from the Materials Project in space group Fm-3m, lies 74 meV per atom above the crystal.", "The magnetic order is undecided, since the lowest states are too close to rank with confidence.", "The band gap is indirect, from the zone-boundary point k = (0.5, 0, 0) to the zone-boundary point k = (0.5, 0.5, −0.5). Both edges of the gap belong to the majority spin. The least direct gap within one spin lies at the zone-boundary point k = (0.5, 0.5, 0). Here k is in the reciprocal axes of the conventional cell.", "Without a U, the gap in r²SCAN of a compound with moments on an open d shell can be several times too narrow."]}, "run_times": {"relaxation_and_ground_state": ["The learned potential PET-MAD, first guess at the structure, which DFT may not use (20 atoms): 15 s on 4 vCPUs (Intel Xeon).", "r²SCAN single point, 14 runs (20 atoms): from 13 s (18 k-points, spin-polarised, light settings) to 58 s (24 k-points, spin-polarised) on 4 vCPUs, summing to 5.3 min.", "r²SCAN single point, 18 runs (spin-polarised): from 9 s (20 atoms, 24 k-points, light settings) to 61 s (40 atoms, 60 k-points) on 16 vCPUs (Intel Xeon), summing to 6.8 min.", "r²SCAN relaxation, 3 runs (20 atoms, 24 k-points, spin-polarised): from 17 s (7 steps) to 21 s (8 steps) on 16 vCPUs (Intel Xeon), summing to 56 s.", "r²SCAN single point with band energies, 3 runs (20 atoms, 120 k-points, spin-polarised): from 27 s (bands at 20 k-points) to 77 s (bands at 76 k-points) on 16 vCPUs (Intel Xeon), summing to 2.5 min.", "Together these used 3.1 vCPU-hours."]}}